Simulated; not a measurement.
{"step": "SiH2Cl2* → SiH2Cl* + Cl*", "covered_by": "Br*, 10 in the cell, or 6.5 a nm²", "face": "NbSi₂(10-12)", "about": "Part of a network of reactions for the thermal atomic layer deposition of NbSi2 on itself. The slab was cut from the crystal at rev-vdW-DF2's lattice (a = 4.810, c = 6.607 Å), and is 7.6 Å thick, with its lowest 52% of atoms held and Si outermost. In rev-vdW-DF2 it had the lowest surface energy, by only 1 to 3%, of 24 endings of 6 low-index faces that aren't polar, each in its smallest cell, at chemical potentials midway between those of the film's equilibria with its two neighbouring solids. In rev-vdW-DF2's tests of this slab with Cl, CO and an adatom, a finer k-mesh than the energies' moved an energy of adsorption by up to 0.006 eV (0.5%), a wider cell (where the site was the same) by 0.01 eV (1.0%), and more held layers by 0.03 eV (2.5%), where the percentages are of those energies' mean size.", "method": "Plane-wave PAW DFT in our DFT code. rev-vdW-DF2 made the structures and vibrations, from starts that learned potentials proposed, and r²SCAN+rVV10, optB88-vdW and RPBE are single points on those structures. optB88-vdW is close kin to rev-vdW-DF2, so their agreement shows little. RPBE has no dispersion, so it binds large fragments too weakly, to the slab and to each other. A star marks what is adsorbed. Energies are electronic, with no zero-point energy unless they say so. PET-MAD ran with D3 dispersion. The slab is Nb27Si60, with its lowest 45 atoms held, in a cell of 1.53 nm² by 25 Å, with a dipole correction. Its k-mesh is 2×2 shifted for structures and 3×3 shifted for energies, which are extrapolated from a Gaussian smearing of 0.2 eV. Each energy had a search for lower electronic states. rev-vdW-DF2's also tested for a magnet, and the other methods have spin only where it found one. In a bond or a structure the slab's atoms are marked (s) and the layer's (l), and z is from the slab's highest atom under the layer alone. Atoms count as bonded within 1.22 times the sum of their covalent radii plus 0.1 Å, and hollows of different stacking aren't told apart. Wavenumbers are with the slab held still, so by the reduced mass the stretch of a bond to one of its atoms is too low, by up to about half where that atom is much the lighter. The layer is held still too, so the stretch of a heavy atom's bond to one of its light atoms can be several times too low. The layer's copies are spectators, and whatever the equation names is added to them. Every structure has that same count, which stay whole on the slab but are arranged anew, and its energy is taken against the layer alone, as its own search arranged it, which needn't be the lowest way. What is added can squeeze the spectators into the rest of a small cell, which can cost more than on a wide face at this coverage. Only a metal atom that is added, bare or in a complex, may bond to spectators, and not if one of its ligands is their like. Any other bond to one counts as another species, and so as another step. Whether such a layer would form, or last at a process's temperature, isn't tested here. Each reactant and product is at its lowest found, in a cell of its own with the whole layer. But SiH2Cl2* was sought by landing the free molecule, so a lower form may lie behind a barrier. A path may pass through such a form, and the values still count from the given one.", "the_layer_alone_in_rev-vdW-DF2": {"copies_by_their_bonds": {"Br to 1 Nb and 1 Si": 6, "Br to 1 Si": 3, "Br to 1 Nb and 2 Si": 1}, "it_rebuilds_the_face": "It moves atoms of the slab by up to about 1.2 Å."}, "search": "The learned potential PET-MAD began 18 scans and 40 guesses with the bonds half made, tried tops in 64 further arrangements of the spectators, and refined the lowest. DFT tried 3 of its lowest paths, and a lower one may exist. Moves between sites, of the spectators too, are taken to be faster than the step.", "known_errors": ["Against 15 barriers of small molecules on Ru, Rh, Ir and NiAl, derived from measurements (three are those of functionals that match molecular beams, one of them RPBE), the mean absolute error was 0.41 eV (46% of the mean size) in rev-vdW-DF2, 0.50 (55%) in r²SCAN+rVV10, 0.35 (39%) in optB88-vdW and 0.16 (18%) in RPBE. On average rev-vdW-DF2 put the 7 from the gas 0.56 eV (77%) too low, the 5 splittings on the surface 0.29 eV (31%) too low and the 3 recombinations 0.28 eV (22%) too high. In rev-vdW-DF2, 29 differences between them of over 0.2 eV (0.87 on average) were 58% off, and 86% had the right sign. So rev-vdW-DF2 missed our pass mark (0.2 eV and 25%, with differences under 50% off and 85% right in sign). RPBE met it. Trends between faces are barely tested. No measured case had a halogen, a precursor or a large ligand, or was on Mo or a silicide.", "That check is of clean faces. Among spectators only two values were checked, water's binding among O on Ru and CO's barrier to burning among O on Rh (with 0.44 of a layer, against the measured 0.5), and the mean absolute error was 0.18 eV (20% of the mean size) in rev-vdW-DF2, 0.33 (37%) in r²SCAN+rVV10, 0.18 (21%) in optB88-vdW and 0.27 (30%) in RPBE. These are too few for a pass.", "A lower arrangement may exist. A fragment that is no step's reactant has seldom had such a start.", "Of 161 random states and tops on covered faces, a search twice as long from another seed found one lower by over 0.1 eV for 29 (18%), by 1.12 eV at most, and only a higher one for 25. It found one for 1 of the 2 that had none.", "In 14 random cases with no spin in the narrower cells, VASP's r²SCAN+rVV10 gave the saddles' heights over their two ends within 0.008 eV of this program's on average (1.0% of their mean size), and 0.04 eV at worst."], "outcome": "On the lowest proposed path DFT couldn't converge this step's saddle, so the barrier is only an estimate, which may be too high or too low. The top is no stationary point: DFT relaxed it with its reacting coordinates held where PET-MAD's path was highest, and with springs on any other bond within the adsorbate that was about to part. ", "top_above_the_reactants_eV": {"clean": {"r²SCAN+rVV10": 0.19, "optB88-vdW": 0.26}}, "top_above_the_free_molecule_eV": {"clean": {"r²SCAN+rVV10": -0.74, "optB88-vdW": -0.53, "RPBE": 0.18}}, "top_above_the_products_eV": {"clean": {"r²SCAN+rVV10": 0.99, "optB88-vdW": 0.89}}, "reaction_energy_eV": {"covered": {"rev-vdW-DF2": 0.37, "r²SCAN+rVV10": 0.55, "optB88-vdW": 0.55, "RPBE": 1.29, "range": "0.92 eV, 133% of their mean size (0.18 eV without RPBE)", "signs": "agree"}, "clean": {"rev-vdW-DF2": -0.71, "r²SCAN+rVV10": -0.79, "optB88-vdW": -0.64, "RPBE": -0.6}}, "in_rev-vdW-DF2": {"apart": {"SiH2Cl2*": "it lies clear of the slab", "Cl*": "Cl to 1 Si", "SiH2Cl*": "Si to 2 Nb and 1 Si; H to 1 Nb"}, "at_the_top": {"bonds_to_the_slab_Å": {"Si2–Nb(s)": [2.55, 2.61], "Si2–Si(s)": [2.59], "H3–Nb(s)": [1.85], "H4–Nb(s)": [1.88], "Cl5–Si(s)": [2.21]}, "own_bonds_Å": {"Cl1–Si2": 2.06, "Si2–H3": 1.77, "Si2–H4": 1.72}, "bader_charge_e": -0.92, "bader_charges_e": {"Cl1": -0.7, "Si2": 1.37, "H3": -0.43, "H4": -0.49, "Cl5": -0.68}, "work_function_eV": {"the_layer_alone": 4.99, "with_it": 5.25}, "to_the_nearest_spectators_Å": ["H4–Br(l) 2.79", "Cl5–Br(l) 3.09", "H3–Br(l) 3.24"]}}, "notes": ["SiH2Cl2* is bound differently on the clean face (Si to 2 Nb and 1 Si; H to 1 Nb (×2)), so the two faces' values are of unlike states.", "In RPBE the reactant lies above the free molecule at this structure, so barriers and rates from that state mean little there."], "doubts": ["Some of these results are doubtful; see the notes after them."], "notes_on_the_results": {"doubts": ["SiH2Cl2*, with the layer, moves an atom of the slab by about 1.21 Å, so it doesn't simply lie on the face as that was cut.", "In rev-vdW-DF2 1 of 5 starts of SiH2Cl2* didn't stay as they were. The lowest of those became SiHCl2* + H*, 0.89 eV above the given state, which may be short-lived.", "In rev-vdW-DF2 1 of 3 starts of SiH2Cl2* on the clean face didn't stay as they were. The lowest of those became SiHCl2* + H*, 0.22 eV above the given state, which may be short-lived.", "Cl*, with the layer, moves an atom of the slab by about 1.2 Å, so it doesn't simply lie on the face as that was cut.", "SiH2Cl*, with the layer, moves an atom of the slab by about 1.23 Å, so it doesn't simply lie on the face as that was cut.", "The top, with the layer, moves an atom of the slab by about 1.04 Å, so it doesn't simply lie on the face as that was cut."]}, "run_times": ["a search for a fragment's layers with the learned potential PET-MAD (109 atoms): 3,248 s on 16 vCPUs (AMD EPYC).", "anneals by molecular dynamics, and relaxations with a learned potential, and not DFT (97 atoms): 101 s on one shared H100.", "relaxations with a learned potential, and not DFT (97 atoms): 2 s on one shared H100.", "rev-vdW-DF2 relaxation of a slab in our DFT code, 5 runs (97 atoms): 84 to 143 s each on 16 vCPUs (AMD EPYC).", "rev-vdW-DF2 single point on a slab in our DFT code, with a search for lower electronic states, 3 runs (97 to 102 atoms): 35 to 528 s each on 16 vCPUs (AMD EPYC, Intel Xeon).", "a search for a fragment's poses with the learned potential PET-MAD (92 atoms): 770 s on 16 vCPUs (AMD EPYC).", "a search for a step's saddles with the learned potential PET-MAD, 2 runs (92 to 102 atoms): 513 to 1,505 s each on 16 vCPUs (AMD EPYC).", "a search for a fragment's poses among spectators with the learned potential PET-MAD (102 atoms): 1,276 s on 16 vCPUs (AMD EPYC).", "rev-vdW-DF2 search for a saddle and its ends in our DFT code, with the learned potential PET-MAD choosing the steps (102 atoms): 1,712 s on 16 vCPUs (Intel Xeon).", "r²SCAN+rVV10 single point on a slab in our DFT code, with a search for lower electronic states, 2 runs (97 to 102 atoms): 134 to 182 s each on 16 vCPUs (AMD EPYC).", "optB88-vdW single point on a slab in our DFT code, with a search for lower electronic states, 2 runs (97 to 102 atoms): 50 to 108 s each on 16 vCPUs (AMD EPYC, Intel Xeon).", "RPBE single point on a slab in our DFT code, with a search for lower electronic states, 2 runs (97 to 102 atoms): 39 to 42 s each on 16 vCPUs (AMD EPYC).", "rev-vdW-DF2 force constants of an adsorbate by finite differences in our DFT code (102 atoms): 493 s on 16 vCPUs (AMD EPYC)."]}